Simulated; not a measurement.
{"formula": "Zr11Rh4In9", "space_group": "Cmmm", "property": "magnetic ground state among collinear orders", "method": {"name": "r²SCAN", "program": "dft", "known_error": "On metals with no moment on V to Ni or in an f shell in our tests, it told rightly whether a magnet has a net moment or is an antiferromagnet in 4 of 7, gave moments to 7 of 18 that have no magnetic order, and made weak magnets' moments several times too large. Its competing phases and elements may have used any of our builds. Put on one zero, their energies agreed within 0.13 meV per atom in nine of ten, but about one magnetic run in fifty ended in another state."}, "notes": ["The moments are spins alone, and a site's is that within a sphere whose radius is about 0.4 of its atom's shortest bond.", "A label such as Zr3 counts that element's sites, in the structure's order.", "The polarisation is averaged over about 0.1 eV."], "caution": "Some of these results are doubtful; see the notes after them.", "values": {"magnetic_order": "ferromagnetic", "kind_of_order_is_decided_in_this_method": false, "net_moment_μB_per_formula_unit": 0.98, "magnetisation_T": 0.023, "site_moments_μB": {"Zr3": 0.03, "Zr5": 0.12}, "spin_polarisation_at_fermi_level_percent": 10, "list_of_orders": [{"order": "parallel spins", "energy_meV_per_magnetic_atom": 0}, {"order": "no moments", "energy_meV_per_magnetic_atom": 3.1}]}, "structure": {"cell": {"a": 14.079, "b": 20.944, "c": 3.381}, "sites": [["Zr", "2a", 0, 0, 0], ["Zr", "4g", 0.3152, 0, 0], ["Zr", "4i", 0, 0.1529, 0], ["Zr", "4i", 0, 0.3757, 0], ["Zr", "8p", 0.2411, 0.1738, 0], ["Rh", "8q", 0.1532, 0.397, 0.5], ["In", "2c", 0.5, 0, 0.5], ["In", "8q", 0.1043, 0.2603, 0.5], ["In", "8q", 0.1462, 0.0718, 0.5]], "relaxed_in": "r²SCAN", "starting_structure": "a calculated one from the Alexandria database"}, "ground_state": {"method": "r²SCAN", "program": "dft", "energy_above_hull_meV_per_atom": 28}, "notes_on_the_results": {"notes": ["By their coarse meshes of k-points, the list's energies can be several meV off.", "The magnetic order is undecided, since a rougher run with opposed spins, which are slight within the atomic spheres, ended near or below parallel spins and wasn't followed up. The values are for the lowest of the other states. DFT often gives a metal weak moments that the real one lacks, so this one's may not be real.", "No state is clearly lower than this one, of those found from seven collinear starts. The list's distances and energies, per magnetic atom, are from rougher runs with fewer k-points, on the structure relaxed from parallel spins. With the two compared states relaxed and with the full k-points, the best other state lies 4.8 meV per magnetic atom higher. One rougher run, whose opposed spins are slight within the atomic spheres, ended 2.2 meV per magnetic atom above parallel spins, and isn't counted among the other states. So parallel spins may lead by less or not at all. The atoms that count as magnetic here are 4/11 of the Zr."]}}